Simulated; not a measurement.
{"formula": "MnFe3O5", "space_group": "Cmcm", "property": "surface energy and band edges", "of": {"face": "(1 3 1)", "termination": "0.5 O (out of FeO), with 0.5 Fe (out of FeO) at 0.23 Å, half a plane of O at 0.72 Å, half a plane of Fe at 0.93 Å, half a plane of O at 1.14 Å, MnO at 1.51 Å, Fe0.5O (out of FeO) at 1.67 Å, FeO0.5 (out of FeO) at 1.82 Å and FeO2 at 2.01 Å beneath it as cut"}, "method": {"name": "r²SCAN+U (U = 1.7 eV on Mn and 2.5 eV on Fe) on a slab", "program": "dft"}, "notes": ["Those differ slightly, which adds to the error of any difference between the runs, and can by itself fail a check.", "The cut isn't flat, but goes round some atoms.", "The slab is bare and stoichiometric. A learned potential (PET-OMat) chose its cut and starting positions, from which r²SCAN+U relaxed it, with its middle held.", "The remaining notes are on the crystal's structure and ground state.", "In our tests on oxides, the gap in r²SCAN with a U missed measured ones by 0.5 eV on average, and was about as often too wide as too narrow.", "r²SCAN+U can choose the wrong magnetic order, or give one to a crystal that really has none."], "caution": "Some of these results are doubtful; see the notes after them.", "values": {"surface_energy_J_per_m2": null, "ionisation_energy_eV": null, "electron_affinity_eV": null}, "structure": {"cell": {"a": 2.947, "b": 9.951, "c": 12.567}, "sites": [["Mn", "4c", 0, 0.4868, 0.25], ["Fe", "4a", 0, 0, 0], ["Fe", "8f", 0, 0.2622, 0.6127], ["O", "4c", 0, 0.8319, 0.25], ["O", "8f", 0, 0.0983, 0.1411], ["O", "8f", 0, 0.3501, 0.0475]], "relaxed_in": "r²SCAN+U (U = 1.7 eV on Mn and 2.5 eV on Fe)", "starting_structure": "a calculated one from the Open Quantum Materials Database", "slab": {"atoms": 288, "thickness_A": 17.3, "surface_cell": {"a": 6.68, "b": 25.66, "gamma": 83.9}}}, "ground_state": {"method": "r²SCAN+U", "program": "dft", "energy_above_hull_meV_per_atom": 52, "magnetic_order": "antiferromagnetic", "kind_of_order_is_decided_in_this_method": false}, "notes_on_the_results": {"notes": ["More than 3.5 Å below the face, neighbouring atoms move 0.9 Å against each other as the slab relaxes, so it may no longer be a piece of this crystal. So its figures are unreliable, and none is given as a value.", "The cut breaks 15.3 Fe–O (1.96 to 2.17 Å) and 7.0 Mn–O (2.16 to 2.34 Å) bonds per nm², besides 1.2 Mn–O (2.89 Å) contacts, for the two new faces together.", "In the slab's middle, the orbitals that have a U started from the crystal's own filling. Near its faces they went on from a thinner slab's, which had started from that too. The free atoms were slightly shaken. Some or all of the outer Fe ions ended in another filling than the crystal's. The outer ions' other fillings weren't searched, and one may lie lower.", "The remaining notes are on the crystal's structure and ground state.", "The lowest calculated mixture of competing phases rests on the fitted energy of Fe, with which that metal's compounds are usually off by 0.1 eV for each of its atoms, and seldom by over 0.3. Alloys and other metal-rich compounds of Fe are left out in r²SCAN+U, and one of them might lower the mixture.", "The magnetic order is undecided, since the lowest states are too close to rank with confidence.", "The gap depends on the order: in r²SCAN+U and on the same k-points, another state, with a net moment of 1.0 μB per formula unit, has a gap that is 0.69 eV narrower.", "In its magnetic order, a distortion strains the crystal by up to 0.3% and shifts atoms by up to 0.04 Å, which is averaged out in the structure that is given."], "on_the_method": {"known_error": "None applies, since it gives no value."}}, "run_times": {"this_property": ["The learned potential PET-OMat, first guess at the structure, which DFT may not use (36 atoms): 10 s on 4 vCPUs (AMD EPYC).", "The learned potential PET-OMat, screening and relaxations of candidate slabs, 7 runs: from 14 s (at most 96 atoms) to 12 min (at most 193 atoms, 12 faces) on 16 vCPUs, summing to 29 min.", "r²SCAN+U relaxation in a fixed cell, 10 runs (spin-polarised): from 73 s (36 atoms, 32 k-points, 6 steps) to 35 min (180 atoms, 3 k-points, cell with vacuum, 9 steps) on 16 vCPUs (AMD EPYC), summing to 82 min.", "r²SCAN+U relaxation in a fixed cell, 2 runs (spin-polarised, cell with vacuum): 19 min (180 atoms, 3 k-points, 9 steps) and 33 min (288 atoms, 4 k-points, 10 steps) on 32 vCPUs (AMD EPYC).", "r²SCAN+U single point, 15 runs (spin-polarised): from 17 s (36 atoms, 36 k-points) to 13 min (180 atoms, 10 k-points, cell with vacuum) on 16 vCPUs (AMD EPYC), summing to 54 min.", "r²SCAN+U single point (288 atoms, 10 k-points, spin-polarised, cell with vacuum): 18 min on 32 vCPUs (AMD EPYC).", "r²SCAN+U single point with band energies, 3 runs (spin-polarised): from 11 s (36 atoms, 20 k-points, bands at 1 k-point) to 22 min (180 atoms, 15 k-points, bands at 17 k-points, cell with vacuum) on 16 vCPUs (AMD EPYC), summing to 29 min.", "r²SCAN+U single point with band energies (288 atoms, 10 k-points, bands at 11 k-points, spin-polarised, cell with vacuum): 32 min on 32 vCPUs (AMD EPYC).", "HSE06 single point with band energies (36 atoms, 20 k-points, bands at 3 k-points, spin-polarised): 1.8 min on 16 vCPUs (AMD EPYC).", "PBEsol+U single point (36 atoms, 10 k-points, spin-polarised): 9 s on 16 vCPUs (Intel Xeon).", "PBEsol+U single point (36 atoms, 10 k-points, spin-polarised): 32 s on 4 vCPUs (Intel Xeon 6975P-C).", "PBEsol+U search for the lowest filling of the orbitals (36 atoms, 10 k-points, spin-polarised, light settings): 92 s on 4 vCPUs (AMD EPYC 9R45).", "HSE06 single point with band energies (36 atoms, 20 k-points, bands at 3 k-points, spin-polarised): 14 min on 16 vCPUs (Intel Xeon).", "HSE06 single point, with its SCF unconverged (108 atoms, 6 k-points, spin-polarised, cell with vacuum): 86 min on 32 vCPUs (Intel Xeon).", "HSE06 single point, with its SCF unconverged (36 atoms, 12 k-points, spin-polarised, cell with vacuum): 4.2 min on 16 vCPUs (AMD EPYC).", "HSE06 single point (108 atoms, 6 k-points, spin-polarised, cell with vacuum): 8.9 h on 32 vCPUs (Intel Xeon).", "HSE06 single point (36 atoms, 12 k-points, spin-polarised, cell with vacuum): 49 min on 16 vCPUs (AMD EPYC).", "Together these used 456 vCPU-hours.", "These runs were for 4 cuts of its faces together."]}}